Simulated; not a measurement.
{"formula": "BaMg2V2O8", "space_group": "R-3", "property": "large polarons", "method": {"name": "r²SCAN, by Fröhlich's model and Feynman's solution of it, from the band masses, the Born charges and the vibrations at Γ", "program": "dft", "known_error": "In our tests on six simple semiconductors and halides, the electrons' coupling lay within 20% of the value that follows from measurements in five (listed by Devreese, arXiv:cond-mat/0004497) and was half of it in CuCl (whose measured phonon we took from memory), and holes, edges of d or f bands and compounds of Pb, Bi or Po weren't tested."}, "notes": ["Masses are in electron masses, at the polar phonons' energy from each band edge, and α is the Fröhlich coupling. The model leaves out short-range forces, which can trap a carrier whatever its α.", "Here k is in the reciprocal vectors of the cell that is given.", "The remaining notes are on the crystal's structure and ground state.", "In our tests on thirteen oxides of pentavalent V, the gap in r²SCAN was from 13% narrower than the measured one to 30% wider, and more often wider."], "caution": "The crystal's structure or ground state is in some doubt; see the notes after the results.", "structure": {"cell": {"a": 5.075, "c": 22.386}, "sites": [["Ba", "3a", 0, 0, 0], ["Mg", "6c", 0, 0, 0.1715], ["V", "6c", 0, 0, 0.4242], ["O", "6c", 0, 0, 0.3501], ["O", "18f", -0.0002, 0.3483, 0.7806]], "relaxed_in": "r²SCAN", "starting_structure": "a calculated one from the Open Quantum Materials Database"}, "values": {"electron_frohlich_coupling": 8.84, "electron_polaron_binding_meV": null, "electron_polaron_mass_m_e": null, "hole_frohlich_coupling": 7.97, "hole_polaron_binding_meV": null, "hole_polaron_mass_m_e": null, "mean_longitudinal_polar_phonon_meV": 50}, "ground_state": {"method": "r²SCAN", "program": "dft", "energy_above_hull_meV_per_atom": 6, "magnetic_order": "none"}, "notes_on_the_results": {"notes": ["ε∞ is 3.52 and ε₀ is 10.4, and 1/ε∞ − 1/ε₀, as a mean over directions, is 0.187. The longitudinal polar modes that screen most lie between 14 and 116 meV. One mean stands for them only roughly.", "Electrons, at a point near k = (0.58, −0.25, 0.55): the conductivity mass is 6.7, and α uses ⟨√m⟩² = 6.9. Summed over the polar modes, α is 8.84, and with a mean phonon of 50 meV the length √(ħ/2mω) is 3.3 Å. The polaron is bound by 560 meV, and its mass is 490. With the band's anisotropy, the coupling adds to the polaron's mass, to first order, as α = 10.40 would in a round band. By direction and band, the masses run from about 3.2 to 16 or more, so one mass stands for them only roughly. The polaron's binding and mass count as no value, since so strongly coupled a carrier may well trap itself and hop, which a large polaron's model doesn't describe.", "Holes, at a point near k = (0.11, −0.06, 1.39): the conductivity mass is 3.7, and α uses ⟨√m⟩² = 5.7, over 2 bands. Summed over the polar modes, α is 7.97, and with a mean phonon of 51 meV the length √(ħ/2mω) is 3.6 Å. The polaron is bound by 489 meV, and its mass is 160. With the band's anisotropy, the coupling adds to the polaron's mass, to first order, as α = 9.91 would in a round band. The bands' mixing, which is left out, would make the polaron heavier. By direction and band, the masses run from about 1.8 to 27 or more, so one mass stands for them only roughly. The polaron's binding and mass count as no value, since so strongly coupled a carrier may well trap itself and hop, which a large polaron's model doesn't describe.", "Each band within 0.12 eV of an edge is calculated out to 0.4 Å⁻¹ from it, and interpolated smoothly between the calculated directions. The conductivity mass is from the carriers' mean squared speed in those bands, by Boltzmann's weights. Their kT is set to two fifths of the phonons' energy, so that a parabolic band's current would be carried at that energy.", "For the coupling and the range of masses, a band is taken as a parabola in each direction, which understates α and the polaron's mass where it flattens further out. Where it doesn't reach the phonons' energy, the parabola is fitted where it comes nearest to that, and is rough. In the coupling, a split-off band counts by its Boltzmann factor at 300 K, or is left out if it's over 0.04 eV away and flat in some direction. A polaron's mass is the conductivity mass times the factor that Feynman's whole solution gives for the ellipsoid that best fits its band.", "The remaining notes are on the crystal's structure and ground state.", "The crystal lies 6 meV per atom above another structure of this formula, a measured one (COD 2002354) in space group I4_1/acd."]}, "run_times": {"this_property": ["r²SCAN DFPT Γ-point phonons, permittivity and Born charges with their ground state (13 atoms, 64 k-points, further k-points of its own for the field's response): 23 s on 16 vCPUs (Intel Xeon).", "r²SCAN single point with band energies, 2 runs (13 atoms, 64 k-points, bands at 393 k-points): 13 to 16 s each on 16 vCPUs (Intel Xeon).", "r²SCAN single point with band energies (13 atoms, 64 k-points, bands at 1 k-point): 7 s on 4 vCPUs (Intel Xeon).", "Together these used 14 vCPU-minutes."]}}